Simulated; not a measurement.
{"formula": "Hf4ZnIn2", "space_group": "Cmmm", "property": "electric field gradients and quadrupole couplings", "method": {"name": "r²SCAN", "program": "dft", "known_error": "In our tests on 74 crystals, 83 quadrupole couplings of various elements lay typically 10% from the measured ones, and within 25% four times in five, though small ones can be far off."}, "notes": ["The gradients are for atoms at rest. Vzz is the tensor's principal value of largest size. A coupling is the size of eQVzz/h, for the isotope's tabulated quadrupole moment Q (Stone, IAEA, INDC(NDS)-0833, 2021). A site's number counts its element's sites in the structure's order.", "Spin–orbit coupling is left out, which can move the gradients at and beside Hf and In. In our tests it moved some heavy elements' by next to nothing, and Bi's in Bi₂Se₃ by over half."], "caution": "Some of these results are doubtful; see the notes after them.", "values": {"sites": {"Hf1": {"Vzz_1e21_V_per_m2": 6.09, "asymmetry": 0.36, "isotope": "177Hf", "quadrupole_coupling_size_MHz": 496, "highest_NQR_line_MHz": 105}, "Hf2": {"Vzz_1e21_V_per_m2": -2.35, "asymmetry": 0.98, "isotope": "177Hf", "quadrupole_coupling_size_MHz": 192, "highest_NQR_line_MHz": 36.9}, "Zn": {"Vzz_1e21_V_per_m2": -1.0, "asymmetry": 0.4, "isotope": "67Zn", "quadrupole_coupling_size_MHz": 2.94, "highest_NQR_line_MHz": 0.857}, "In": {"Vzz_1e21_V_per_m2": -5.27, "asymmetry": 0.82, "Vzz_axis": "along b", "isotope": "115In", "quadrupole_coupling_size_MHz": 98.3, "highest_NQR_line_MHz": 15.5}}}, "structure": {"cell": {"a": 3.164, "b": 29.895, "c": 3.189}, "sites": [["Hf", "4i", 0, 0.1308, 0], ["Hf", "4j", 0, 0.4399, 0.5], ["Zn", "2a", 0, 0, 0], ["In", "4j", 0, 0.2935, 0.5]], "relaxed_in": "r²SCAN", "starting_structure": "a calculated one from the Alexandria database"}, "ground_state": {"method": "r²SCAN", "program": "dft", "energy_above_hull_meV_per_atom": 69, "magnetic_order": "none"}, "notes_on_the_results": {"notes": ["By Löwdin's projections, In's p orbital along the axis of Vzz holds 0.78 electrons, and the two across it 0.69 each on average. These counts move charge from anions to cations, so they compare only between sites with like neighbours, and to about 0.03 electron. In our tests an imbalance of under 0.2 electron followed the gradient poorly.", "At Hf1, Hf2 and Zn, a coarser mesh of k-points may change the gradient by up to a quarter, or by 0.04 × 10²¹ V/m² where it is small.", "Where the asymmetry is near 1, Vzz's sign and axis say little."]}, "run_times": {"this_property": ["r²SCAN single point with electric field gradients, 2 runs (7 atoms): 31 s (1,360 k-points) and 74 s (3,780 k-points) on 16 vCPUs (Intel Xeon).", "r²SCAN single point (7 atoms, 960 k-points): 95 s on 4 vCPUs (Intel Xeon).", "Together these used 34 vCPU-minutes."]}}